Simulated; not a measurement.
{"formula": "RbAu2Pb2", "space_group": "C2/m", "property": "optical response and colour of a metal", "method": {"name": "r²SCAN", "program": "dft", "known_error": "In our tests on 21 metals, its reflectance near 633 nm missed the measured one by 4 percentage points in the median, but by 19 to 28 in copper, TiN and AuAl₂, and in an earlier test by 38 in VN."}, "notes": ["The spectrum is that of independent particles, without local fields or spin–orbit coupling. The free electrons' damping isn't calculated, but taken as 0.1 eV. The transitions between bands are smeared by 0.1 eV, and their lifetimes, which would smooth peaks and dips, are left out.", "A reflectance is a flat surface's at normal incidence, and the colour is that of its mirror reflection in daylight. They and ε are means over polarisations. The film is free-standing and has that mean ε, and the sunlight is AM1.5G. The sphere is far smaller than the wavelength, and a value for a range is a mean over photon energy.", "r²SCAN puts the filled d bands of Au too high, so any transitions from them begin too low, in a true metal by some tenths of an eV.", "The lowest plasmon is taken as the first energy at which ε₁ rises through zero with an ε₂ under 2, or under 5 if that zero is sharp. The strongest peak of energy loss can lie far higher. Over 8 eV ε₁ often grazes zero, so the plasmon can be many eV wide, and another zero could have counted. Its energy hasn't been tested against measurement."], "values": {"unscreened_plasma_energy_of_free_electrons_eV": 3.67, "least_unscreened_plasma_energy_over_polarisations_eV": 2.03, "polarisation_of_plasmon_and_onset": "in the direction in which the crystal conducts best", "lowest_plasmon_eV": 9.31, "interband_onset_eV": null, "reflectance_percent": {"450 nm": 48, "550 nm": 46, "633 nm": 50, "650 nm": 50}, "permittivity_at_633_nm": {"ε1": 1.0, "ε2": 17}, "interband_ε2": {"0.5 eV": 24, "0.75 eV": 25, "1 eV": 20, "1.25 eV": 14, "1.5 eV": 13, "2 eV": 16, "3 eV": 8.4, "5 eV": 4.7}, "colour_CIELAB": {"L*": 74, "a*": 3, "b*": -1, "C*": 3}, "sunlight_absorbed_by_an_opaque_piece_percent": 50, "daylight_through_a_10_nm_film_percent": 29, "width_of_hyperbolic_range_eV": 0.0, "absorption_of_a_small_sphere_in_water_um2_per_um3": {"400 to 700 nm": 18, "700 to 1350 nm": 7.2}, "mean_interband_ε2_from_800_to_2500_nm": 19}, "structure": {"cell": {"a": 12.424, "b": 4.755, "c": 5.486, "beta": 107.54}, "sites": [["Rb", "2a", 0, 0, 0], ["Au", "4i", 0.2535, 0, 0.8564], ["Pb", "4i", 0.3421, 0, 0.4243]], "relaxed_in": "r²SCAN", "starting_structure": "a calculated one from the Open Quantum Materials Database"}, "ground_state": {"method": "r²SCAN", "program": "dft", "energy_above_hull_meV_per_atom": 0, "magnetic_order": "none"}, "notes_on_the_results": {"notes": ["The free electrons' plasma energy is 3.67 eV (4.3 along b, 4.2 along c and 2.0 perpendicular to the bc plane). The plasmon is given for light polarised in the direction in which the crystal conducts best. That polarisation's ε₁ first rises through zero at 1.24 eV, but with an ε₂ of 11 that is too damped to count as a plasmon. The lowest zero that is sharp, or has little loss, is the plasmon at 9.31 eV.", "Up to 8 eV, the mean ε₂ of the transitions between bands has local peaks of 26 at 0.6 eV and 18 at 1.9 eV. For light polarised in the direction in which the crystal conducts best, the ε₂ of the transitions between bands is already over 1 at 0.3 eV, the lowest energy that is looked at, so no onset is given. A clear window, in which it stays under 1 just above the plasmon, is looked for only where the plasmon lies under 5 eV.", "At 633 nm, by axis, ε is −2.3 + 13i at 14° from a, 2.3 + 19i along b and 3.0 + 18i at 32° from c. Depending on the polarisation, the reflectance runs from 48 to 51%, a contrast of 3 points.", "The absorption of a small sphere of it in water has no strong, clear peak between 0.5 and 5 eV, but rises to 111 μm² per μm³ by 5 eV. The sphere's plasmon needs ε₁ near −3.5 and a small ε₂.", "From 1.86 eV to 4.81 eV, ε₁ is negative for one polarisation and positive for another, and that is the widest of several such stretches. But to count as hyperbolic it has to be larger in size than ε₂ in both, and no such range is 0.05 eV wide. Within that stretch it comes nearest at 3.06 eV, where ε is −6.9 + 8.4i along c and 4.2 + 5.0i perpendicular to the bc plane."]}, "run_times": {"this_property": ["r²SCAN single point with independent-particle optics (5 atoms, 420 k-points, 210-point k-mesh for the optics, 81 bands, k·p interpolation between the k-points): 29 s on 4 vCPUs (AMD EPYC)."]}}